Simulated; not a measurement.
{"formula": "C16H11NO", "space_group": "P-1", "property": "orbital make-up of the electronic states", "method": {"name": "r²SCAN+rVV10, with Löwdin's projections of the states", "program": "our DFT code", "known_error": "In our tests on 61 crystals, our DFT code and VASP agreed within 0.05 eV on a centre and 1 point on a share nine times in ten, but another choice of orbitals often changes a share by 10 to 60% of itself, and typically moves a centre by 0.1 eV, or by 0.3 for an early metal's d and 0.7 for a metal's p."}, "notes": ["Our DFT code projects the states on free atoms' orbitals, made orthogonal by Löwdin's method, and our own script averages over energy, so counts and shares are approximate.", "A shell's centre is the mean energy of the middle 80% of its filled states, over all its element's atoms, and its marks are the means around their 10% and 90% points. Its count includes its share of the bonds, so a formally empty shell has one too.", "What a shell has below the lowest energy that is counted, as in the 2s bands of N, O and F, is left out, so its count can be short.", "Energies are from the valence-band top, and states are counted down to −12 eV. A shell may have gaps between its marks, so its centre is a mean and needn't be a level. Weight in a distant band can pull a mark far out, and the centre too.", "The shares of the highest filled and the lowest empty state are means over any states that are degenerate with them. Those within 0.3 eV can differ, since a flatter band nearby can outweigh that state.", "The rest of the states lies in shells that aren't named, such as most elements' outer s, or in no orbital, as between the atoms.", "The remaining notes are on the crystal's structure and ground state.", "In a crystal of molecules, the gap in r²SCAN+rVV10 was typically 35 to 45% narrower than by G₀W₀ in our tests."], "structure": {"cell": {"a": 5.669, "b": 8.832, "c": 12.494, "alpha": 86.46, "beta": 79.1, "gamma": 77.16}, "sites": [["C", "2i", 0.0359, 0.0196, 0.2884], ["C", "2i", 0.0453, 0.0578, 0.794], ["C", "2i", 0.1258, 0.1231, 0.8575], ["C", "2i", 0.1804, 0.9371, 0.6169], ["C", "2i", 0.2101, 0.3121, 0.4472], ["C", "2i", 0.2176, 0.1946, 0.9274], ["C", "2i", 0.2385, 0.4655, 0.1227], ["C", "2i", 0.2573, 0.913, 0.3261], ["C", "2i", 0.2506, 0.3642, 0.5279], ["C", "2i", 0.2991, 0.2607, 0.9903], ["C", "2i", 0.3007, 0.4247, 0.6155], ["C", "2i", 0.3265, 0.5281, 0.2015], ["C", "2i", 0.3512, 0.481, 0.6926], ["C", "2i", 0.3852, 0.3349, 0.0665], ["C", "2i", 0.38, 0.7234, 0.9077], ["C", "2i", 0.439, 0.54, 0.7764], ["H", "2i", 0.0216, 0.7755, 0.7857], ["H", "2i", 0.0569, 0.515, 0.1053], ["H", "2i", 0.1224, 0.878, 0.5555], ["H", "2i", 0.1753, 0.2676, 0.3746], ["H", "2i", 0.2066, 0.8098, 0.3682], ["H", "2i", 0.2158, 0.6275, 0.247], ["H", "2i", 0.2409, 0.0404, 0.5798], ["H", "2i", 0.3243, 0.9757, 0.3824], ["H", "2i", 0.2603, 0.8236, 0.9498], ["H", "2i", 0.3345, 0.8588, 0.6455], ["H", "2i", 0.4046, 0.8781, 0.2568], ["O", "2i", 0.1165, 0.156, 0.2434], ["N", "2i", 0.2943, 0.6638, 0.8322]], "relaxed_in": "r²SCAN+rVV10", "starting_structure": "a measured one from the Crystallography Open Database"}, "values": {"filled_shells": {"C 2p": {"electrons_per_atom": 2.7, "centre_eV": -4.54, "lower_mark_eV": -9.4, "upper_mark_eV": -0.8}, "H 1s": {"electrons_per_atom": 0.6, "centre_eV": -5.51, "lower_mark_eV": -9.6, "upper_mark_eV": -3.2}, "O 2p": {"electrons_per_atom": 4.7, "centre_eV": -3.59, "lower_mark_eV": -8.3, "upper_mark_eV": -1.1}, "N 2p": {"electrons_per_atom": 3.5, "centre_eV": -4.07, "lower_mark_eV": -9.1, "upper_mark_eV": -1.4}}, "shares_within_0.3_eV_of_the_valence_band_top_percent": {"C 2p": 95, "O 2p": 3, "N 2p": 2, "the rest": 1}, "shares_within_0.3_eV_of_the_conduction_band_bottom_percent": {"C 2p": 89, "N 2p": 8, "O 2p": 1, "the rest": 2}, "shares_of_the_highest_filled_state_percent": {"C 2p": 95, "O 2p": 3, "N 2p": 1, "the rest": 1}, "shares_of_the_lowest_empty_state_percent": {"C 2p": 87, "N 2p": 8, "O 2p": 1, "H 1s": 1, "the rest": 3}}, "ground_state": {"method": "r²SCAN+rVV10", "program": "our DFT code", "energy_above_hull_meV_per_atom": 438, "magnetic_order": "none"}, "notes_on_the_results": {"notes": ["The remaining notes are on the crystal's structure and ground state.", "Its volume ends 5% smaller than in the measured structure from which it began. The calculation leaves out thermal and zero-point expansion."]}, "run_times": {"this_property": ["Our DFT code, r²SCAN+rVV10 single point with density of states (58 atoms, 45 k-points, 350-point k-mesh for the density of states): 2.8 min on 16 vCPUs (Intel Xeon)."]}}